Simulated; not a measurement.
{"formula": "BaCa3Mg4", "space_group": "P4/mmm", "property": "optical response and colour of a metal", "method": {"name": "r²SCAN", "program": "dft", "known_error": "In our tests on 21 metals, its reflectance near 633 nm missed the measured one by 4 percentage points in the median, but by 19 to 28 in copper, TiN and AuAl₂, and in an earlier test by 38 in VN."}, "notes": ["The spectrum is that of independent particles, without local fields or spin–orbit coupling. The free electrons' damping isn't calculated, but taken as 0.1 eV. The transitions between bands are smeared by 0.1 eV, and their lifetimes, which would smooth peaks and dips, are left out.", "A reflectance is a flat surface's at normal incidence, and the colour is that of its mirror reflection in daylight. They and ε are means over polarisations. The film is free-standing and has that mean ε, and the sunlight is AM1.5G. The sphere is far smaller than the wavelength, and a value for a range is a mean over photon energy. The dip is the lowest clear local minimum from 390 to 750 nm, and its place is only rough.", "The lowest plasmon is taken as the first energy at which ε₁ rises through zero with an ε₂ under 2, or under 5 if that zero is sharp. The strongest peak of energy loss can lie far higher. Over 8 eV ε₁ often grazes zero, so the plasmon can be many eV wide, and another zero could have counted. Its energy hasn't been tested against measurement."], "structure": {"cell": {"a": 5.81, "c": 8.037}, "sites": [["Ba", "1a", 0, 0, 0], ["Ca", "1b", 0, 0, 0.5], ["Ca", "1c", 0.5, 0.5, 0], ["Ca", "1d", 0.5, 0.5, 0.5], ["Mg", "4i", 0, 0.5, 0.2709]], "relaxed_in": "r²SCAN", "starting_structure": "a calculated one from the Alexandria database"}, "values": {"unscreened_plasma_energy_of_free_electrons_eV": 3.79, "polarisation_of_plasmon_and_onset": "none, as they are those of the mean ε", "lowest_plasmon_eV": 9.33, "interband_onset_eV": null, "reflectance_percent": {"450 nm": 56, "550 nm": 57, "633 nm": 57, "650 nm": 57}, "permittivity_at_633_nm": {"ε1": -5.7, "ε2": 11}, "dip_in_reflectance": {"wavelength_nm": 390, "reflectance_percent": 54}, "interband_ε2": {"0.5 eV": 73, "0.75 eV": 25, "1 eV": 14, "1.25 eV": 11, "1.5 eV": 9.5, "2 eV": 11, "3 eV": 5.7, "5 eV": 2.4}, "plasmonic_quality_−ε1/ε2_at_633_nm": 0.52, "colour_CIELAB": {"L*": 80, "a*": -2, "b*": 0, "C*": 2}, "sunlight_absorbed_by_an_opaque_piece_percent": 34, "daylight_through_a_10_nm_film_percent": 38, "width_of_hyperbolic_range_eV": 0.0, "absorption_of_a_small_sphere_in_water_um2_per_um3": {"400 to 700 nm": 32, "700 to 1350 nm": 8.8}, "mean_interband_ε2_from_800_to_2500_nm": 21}, "ground_state": {"method": "r²SCAN", "program": "dft", "energy_above_hull_meV_per_atom": 49, "magnetic_order": "none"}, "notes_on_the_results": {"notes": ["With the transitions between bands, the lowest plasmon lies at 9.33 eV, where the mean ε₁ rises through zero and ε₂, with the free electrons' part, is 0.16.", "Up to 8 eV, the mean ε₂ of the transitions between bands has a local peak of 2.5 at 5.2 eV. It is already over 1 at 0.3 eV, the lowest energy that is looked at, so no onset is given. A clear window, in which it stays under 1 just above the plasmon, is looked for only where the plasmon lies under 5 eV.", "Between 0.5 and 5 eV, a small sphere of it in water absorbs with its most prominent peak at 4.23 eV, where its cross-section for each volume is 179 μm² per μm³ and ε is −3.0 + 2.4i for the polarisation that absorbs most. The sphere's plasmon needs ε₁ near −3.5 and a small ε₂."]}, "run_times": {"this_property": ["r²SCAN single point with independent-particle optics (8 atoms, 216 k-points, 134 bands, k·p interpolation between the k-points): 66 s on 4 vCPUs (AMD EPYC)."]}}